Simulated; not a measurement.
{"formula": "SrPd4AlSn2", "space_group": "R-3m", "property": "orbital make-up of the electronic states", "method": {"name": "r²SCAN, with Löwdin's projections of the states", "program": "our DFT code", "known_error": "In our tests on 61 crystals, our DFT code and VASP agreed within 0.05 eV on a centre and 1 point on a share nine times in ten, but another choice of orbitals often changes a share by 10 to 60% of itself, and typically moves a centre by 0.1 eV, or by 0.3 for an early metal's d and 0.7 for a metal's p."}, "notes": ["Our DFT code projects the states on free atoms' orbitals, made orthogonal by Löwdin's method, and our own script averages over energy, so counts and shares are approximate.", "A shell's centre is the mean energy of the middle 80% of its filled states, over all its element's atoms, and its marks are the means around their 10% and 90% points. Its count includes its share of the bonds, so a formally empty shell has one too.", "Energies are from the Fermi level, and states are counted down to −12 eV, or −17 for Al 3p, Sn 5s and Sn 5p. A shell may have gaps between its marks, so its centre is a mean and needn't be a level. Weight in a distant band can pull a mark far out, and the centre too.", "Densities of states are of both spins, and are converged to about 5%, except beside narrow peaks and in dips. Those at the Fermi level are averaged over about 0.1 eV, so beside a steep edge they take in its tail.", "The rest of the states lies in shells that aren't named, such as most elements' outer s, or in no orbital, as between the atoms. Most metals' empty p shells aren't projected on, so their neighbours' counts and shares take in part of that weight.", "The empty d shell of Sr is projected on for the shares, and not for the counts.", "The d shell of Sr is wide enough to take in part of the neighbours' states, so its weight at the Fermi level can be too high.", "These states are calculated without spin–orbit coupling, which would split Sn 5p."], "values": {"filled_shells": {"Pd 4d": {"electrons_per_atom": 9.4, "centre_eV": -3.39, "lower_mark_eV": -5.0, "upper_mark_eV": -2.0}, "Al 3p": {"electrons_per_atom": 2.0, "centre_eV": -4.27, "lower_mark_eV": -8.5, "upper_mark_eV": -0.8}, "Sn 5s": {"electrons_per_atom": 1.4, "centre_eV": -7.79, "lower_mark_eV": -9.3, "upper_mark_eV": -2.3}, "Sn 5p": {"electrons_per_atom": 2.9, "centre_eV": -3.1, "lower_mark_eV": -5.7, "upper_mark_eV": -0.4}}, "states_at_the_fermi_level_per_eV_per_atom": 0.41, "mean_states_per_eV_per_atom_in_ranges_from_the_fermi_level": {"−1.5 to 0 eV": 0.45, "−0.3 to 0 eV": 0.45, "0 to 0.3 eV": 0.36, "0 to 1.5 eV": 0.32}, "shares_at_the_fermi_level_percent": {"Sn 5p": 34, "Pd 4d": 30, "Sr 4d": 13, "Al 3p": 8, "Sn 5s": 4, "the rest": 11}, "states_at_the_fermi_level_per_eV_per_atom_of_its_element": {"Sr 4d": 0.43, "Pd 4d": 0.25, "Al 3p": 0.27, "Sn 5s": 0.062, "Sn 5p": 0.56}}, "structure": {"cell": {"a": 4.495, "c": 27.555}, "sites": [["Sr", "3a", 0, 0, 0], ["Pd", "6c", 0, 0, 0.1411], ["Pd", "6c", 0, 0, 0.4113], ["Al", "3b", 0, 0, 0.5], ["Sn", "6c", 0, 0, 0.243]], "relaxed_in": "r²SCAN", "starting_structure": "a calculated one from the Alexandria database"}, "ground_state": {"method": "r²SCAN", "program": "our DFT code", "energy_above_hull_meV_per_atom": 80, "magnetic_order": "none"}, "notes_on_the_results": {"notes": ["Within 1.5 eV of the Fermi level the density of states, per eV and atom and averaged over about 0.1 eV, is highest (0.62) at −1.00 eV. Within 1.5 eV of the Fermi level it is lowest (0.26) at +1.35 eV."]}, "run_times": {"this_property": ["Our DFT code, r²SCAN single point with density of states, 2 runs (8 atoms, 9×9×9 k-mesh, 17×17×17 k-mesh for the density of states): 22 to 30 s each on 16 vCPUs (AMD EPYC).", "Of these, the runs added for the analysis of the shells (methods run: r²SCAN) used 8.0 vCPU-minutes.", "Of these, the runs added for the analysis of the Fermi level (methods run: r²SCAN) used 5.9 vCPU-minutes.", "A calculation may also rest on runs that weren't added for it."]}}